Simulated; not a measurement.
{"formula": "AuPO4", "space_group": "C2/c", "property": "surface energy and band edges", "of": {"face": "(1 1 0)", "terminations": ["Au, with 2 O at 1.18 Å beneath it as cut", "2 O, with O at 0.17 Å beneath it as cut"]}, "method": {"name": "r²SCAN on a slab", "program": "dft"}, "notes": ["The cut breaks 5.4 Au–O (1.98 to 1.99 Å) bonds per nm², for the two new faces together.", "The slab's two sides differ, so its energy and stress are their means, and any pair of numbers is in the order of the terminations.", "The slab is bare and stoichiometric. A learned potential (PET-OMat) chose its cut.", "The values leave out spin–orbit coupling.", "The remaining notes are on the crystal's structure and ground state.", "In our tests on compounds of Rh, Ir, Pd, Pt or Au with oxygen or a halogen, the gap in r²SCAN was typically 30 to 50% narrower than HSE06's, which may itself be too wide."], "caution": "Some of these results are doubtful; see the notes after them.", "structure": {"cell": {"a": 7.73, "b": 5.743, "c": 7.73, "beta": 97.72}, "sites": [["Au", "4c", 0.25, 0.25, 0], ["P", "4e", 0, 0.0757, 0.25], ["O", "8f", 0.0205, 0.2267, 0.0882], ["O", "8f", 0.1693, 0.069, 0.7858]], "relaxed_in": "r²SCAN", "starting_structure": "a calculated one from the Materials Project", "slab": {"atoms": 60, "thickness_A": 23.0, "surface_cell": {"a": 4.81, "b": 7.73, "gamma": 96.2}}}, "values": {"mean_surface_energy_J_per_m2": null, "ionisation_energy_eV": null, "electron_affinity_eV": null}, "ground_state": {"method": "r²SCAN", "program": "dft", "energy_above_hull_meV_per_atom": 0, "magnetic_order": "none"}, "notes_on_the_results": {"notes": ["As cut, the slab has an electric field inside, from a polar cut or from charge that passes between its sides, and it wasn't relaxed. Another termination of this face needn't have one. Such a field tilts a slab's levels, and makes its energy depend on its thickness. So its figures are unreliable, and none is given as a value."], "on_the_method": {"known_error": "None applies, since it gives no value."}}, "run_times": {"this_property": ["The learned potential PET-OMat, first guess at the structure, which DFT may not use (12 atoms): 15 s on 4 vCPUs (AMD EPYC).", "The learned potential PET-OMat, screening and relaxations of candidate slabs, 3 runs (at most 128 atoms): from 2.9 min (1 face) to 12 min (14 faces) on 16 vCPUs (AMD EPYC), summing to 20 min.", "r²SCAN relaxation in a fixed cell (36 atoms, 8 k-points, cell with vacuum, 6 steps): 81 s on 4 vCPUs (Intel Xeon 6975P-C).", "r²SCAN relaxation in a fixed cell (60 atoms, 8 k-points, cell with vacuum, 7 steps): 5 s on one H100 GPU.", "r²SCAN relaxation in a fixed cell, 8 runs (cell with vacuum): from 46 s (48 atoms, 9 k-points, 8 steps) to 15 min (120 atoms, 20 k-points, 10 steps) on 16 vCPUs (Intel Xeon), summing to 44 min.", "r²SCAN single point, 6 runs: from 6 s (12 atoms, 90 k-points) to 76 s (60 atoms, 15 k-points, cell with vacuum) on 4 vCPUs, summing to 3.2 min.", "r²SCAN single point, 17 runs: from 12 s (24 atoms, 54 k-points) to 8.8 min (120 atoms, 48 k-points, cell with vacuum) on 16 vCPUs (Intel Xeon), summing to 44 min.", "r²SCAN single point with band energies, 3 runs (cell with vacuum): from 37 s (60 atoms, 15 k-points, bands at 29 k-points) to 9.8 min (120 atoms, 42 k-points, bands at 17 k-points) on 16 vCPUs, summing to 12 min.", "r²SCAN single point with band energies, 2 runs (12 atoms, bands at 1 k-point): 7 s (48 k-points) and 8 s (63 k-points) on 4 vCPUs (Intel Xeon).", "HSE06 single point with band energies (12 atoms, 63 k-points, bands at 3 k-points): 16 s on 16 vCPUs (Intel Xeon).", "HSE06 single point, 4 runs (cell with vacuum): from 69 s (36 atoms, 6 k-points) to 9.2 min (72 atoms, 10 k-points) on 16 vCPUs (Intel Xeon), summing to 20 min.", "Together these used 38 vCPU-hours and 5 s of an H100.", "These runs were for 5 cuts of its faces together."]}}